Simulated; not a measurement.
{"formula": "Ni3PoO6", "space_group": "R3", "property": "orbital make-up of the electronic states", "method": {"name": "r²SCAN+U (U = 2.4 eV on Ni), with Löwdin's projections of the states", "program": "our DFT code", "known_error": "In our tests on eleven compounds of Cr to Ni, VASP's U, which acts on other orbitals than our DFT code's, gave the d states 1 to 9 points more of the valence edge, in one made the lowest empty state another band's, and moved the d states' centre up by up to 0.4 eV and the anion's p down by up to 0.6 in the five where those were compared, while another choice of orbitals often changes a share by 10 to 60% of itself."}, "notes": ["Our DFT code projects the states on free atoms' orbitals, made orthogonal by Löwdin's method, and our own script averages over energy, so counts and shares are approximate.", "A shell's centre is the mean energy of the middle 80% of its filled states, over all its element's atoms, and its marks are the means around their 10% and 90% points. Its count includes its share of the bonds, so a formally empty shell has one too.", "What a shell has below the lowest energy that is counted, as in the 2s bands of N, O and F, is left out, so its count can be short.", "Energies are from the valence-band top, and states are counted down to −12 eV. A shell may have gaps between its marks, so its centre is a mean and needn't be a level. Weight in a distant band can pull a mark far out, and the centre too.", "The U lowers the filled states of the shell that it acts on and raises the empty ones, so these figures depend on its size.", "The shares of the highest filled and the lowest empty state are means over any states that are degenerate with them. Those within 0.3 eV can differ, since a flatter band nearby can outweigh that state.", "The rest of the states lies in shells that aren't named, such as most elements' outer s, or in no orbital, as between the atoms. At the lowest empty state it is so large that the named shells are a poor description. Most metals' empty p shells aren't projected on, so their neighbours' counts and shares take in part of that weight.", "These states are calculated without spin–orbit coupling, which would split Po 6p.", "The remaining notes are on the crystal's structure and ground state.", "Nearly all the compounds of Po from which the hull is built are copies of like elements' compounds, so a missing competing phase is likelier than usual.", "Without spin–orbit coupling, the gap in r²SCAN+U of a compound of Pb, Bi or Po can be far wider than the real one, as it is in PbTe and Bi₂Te₃.", "r²SCAN+U can choose the wrong magnetic order, or give one to a crystal that really has none."], "caution": "The crystal's structure or ground state is in some doubt; see the notes after the results.", "values": {"filled_shells": {"Ni 3d": {"electrons_per_atom": 8.2, "centre_eV": -2.68, "lower_mark_eV": -5.3, "upper_mark_eV": -0.9}, "Po 6p": {"electrons_per_atom": 1.4, "centre_eV": -5.48, "lower_mark_eV": -6.5, "upper_mark_eV": -2.3}, "O 2p": {"electrons_per_atom": 5.1, "centre_eV": -3.1, "lower_mark_eV": -6.0, "upper_mark_eV": -0.7}}, "shares_within_0.3_eV_of_the_valence_band_top_percent": {"O 2p": 64, "Ni 3d": 34, "the rest": 2}, "shares_within_0.3_eV_of_the_conduction_band_bottom_percent": {"O 2p": 58, "Ni 3d": 5, "Po 6p": 1, "the rest": 36}, "shares_of_the_highest_filled_state_percent": {"O 2p": 66, "Ni 3d": 33, "the rest": 1}, "shares_of_the_lowest_empty_state_percent": {"O 2p": 53, "Ni 3d": 6, "Po 6p": 1, "the rest": 40}, "other_spins_edge_below_the_valence_band_top_eV": 0.16, "other_spins_edge_above_the_conduction_band_bottom_eV": 0.07, "top_and_bottom_have_opposite_spins": false}, "structure": {"cell": {"a": 5.201, "c": 14.006}, "sites": [["Ni", "3a", 0, 0, 0], ["Ni", "3a", 0, 0, 0.2039], ["Ni", "3a", 0, 0, 0.4985], ["Po", "3a", 0, 0, 0.7001], ["O", "9b", 0.0305, 0.6643, 0.7668], ["O", "9b", 0.0289, 0.3657, 0.267]], "relaxed_in": "r²SCAN+U (U = 2.4 eV on Ni)", "starting_structure": "a guess, made by putting other elements into another crystal's structure, with its cell estimated from like compounds, by learned potentials and a fit to DFT's volumes"}, "ground_state": {"method": "r²SCAN+U", "program": "our DFT code", "energy_above_hull_meV_per_atom": 34, "magnetic_order": "ferrimagnetic"}, "notes_on_the_results": {"notes": ["The remaining notes are on the crystal's structure and ground state.", "The electrons with a U may settle in several states, and this is the lowest that a search found in this cell."]}, "run_times": {"this_property": ["Our DFT code, r²SCAN+U single point with density of states (10 atoms, 7×7×7 k-mesh, 13×13×13 k-mesh for the density of states, spin-polarised): 1.9 min on 16 vCPUs (Intel Xeon)."]}}